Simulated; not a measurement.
{"formula": "CuMnGeS4", "space_group": "Imma", "property": "plasma frequency and Fermi velocity", "method": {"name": "r²SCAN", "program": "The DFT code and BoltzTraP2 26.3.1", "known_error": "In our tests on 28 metals, its plasma frequencies missed the measured ones by 13% in the median and were mostly too high, most of all in the magnets Fe and FeSn, at 1.7 and 2.6 times the measured."}, "notes": ["BoltzTraP2 interpolated the bands from 343 irreducible k-points. The sums over the Fermi surface are at 300 K, without spin–orbit coupling. The plasma frequency is Drude's, unscreened. All electrons are taken to have one mean free path λ, which isn't calculated. Correlations that make electrons heavier are left out.", "These are the figures of the magnetic order that is given, and can change much with that order.", "The remaining notes are on the crystal's structure and ground state.", "Without a U, r²SCAN can turn an insulating sulfide or selenide with moments into a metal, as r²SCAN did GaV₄S₈ in our tests, though most such metals had no gap in HSE06 either.", "r²SCAN can give a metal moments that are too large, or that the real one lacks, and can choose the wrong order."], "values": {"plasma_frequency_eV": 2.48, "rms_fermi_velocity_1e5_m_per_s": 3.57, "resistivity_times_mean_free_path_1e-16_ohm_m2": 30.2, "lowest_plasma_frequency_eV": 2.31, "highest_plasma_frequency_eV": 2.58, "resistivity_times_mean_free_path_along_best_axis_1e-16_ohm_m2": 27.2, "resistivity_times_mean_free_path_along_worst_axis_1e-16_ohm_m2": 33.1, "spin_polarisation_of_current_percent": 15}, "structure": {"cell": {"a": 7.064, "b": 7.102, "c": 9.876}, "sites": [["Cu", "4e", 0, 0.25, 0.6307], ["Mn", "4c", 0.25, 0.25, 0.25], ["Ge", "4a", 0, 0, 0], ["S", "8h", 0, 0.0142, 0.2433], ["S", "8i", 0.2409, 0.25, 0.0081]], "relaxed_in": "r²SCAN", "starting_structure": "a calculated one from the Alexandria database"}, "ground_state": {"method": "r²SCAN", "program": "dft", "energy_above_hull_meV_per_atom": 52, "magnetic_order": "ferromagnetic"}, "notes_on_the_results": {"notes": ["The plasma frequency is 2.58 eV along b, 2.52 along c and 2.31 along a, with a root mean square of 2.48.", "The resistivity times λ is 27.2 × 10⁻¹⁶ Ω m² along b, 31.1 along c and 33.1 along a, with a harmonic mean of 30.2.", "The mean plasma frequency is 1.87 eV for the majority spin and 1.62 eV for the minority spin, which add in squares. In these sums the two spins have 0.21 and 0.12 states per eV and atom, with root-mean-square velocities of 3.39 and 3.86 × 10⁵ m/s. With one relaxation time, the current's spin polarisation is 15%, in favour of the majority spin."]}, "run_times": {"this_property": ["r²SCAN single point with band energies, 5 runs (14 atoms, 7×7×7 k-mesh, spin-polarised): from 21 s (bands at 58 k-points) to 55 s (bands at 320 k-points) on 16 vCPUs (AMD EPYC), summing to 3.3 min.", "BoltzTraP2, band interpolation and Boltzmann transport, 3 runs (14 atoms, 8 bands): from 5 s (343 irreducible k-points) to 7 s (171 irreducible k-points) on 4 vCPUs (AMD EPYC), summing to 18 s.", "Together these used 55 vCPU-minutes."]}}